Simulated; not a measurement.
{"material": "amorphous Ga₀.₇La₀.₃O₁.₅ on Si", "family": "amorphous insulators on silicon, germanium and other cubic channels", "design": {"channel": "Si", "host": "Ga", "guest": "La", "share": 0.3, "nitrogen": 0}, "what": "one periodic stack of amorphous Ga₀.₇La₀.₃O₁.₅ and Si(001), with two interfaces", "formula": "Ga35La15O91Si88", "method": "A stack is periodic, with two abrupt interfaces on Si(001), and has no native oxide, interlayer, hydrogen or fixed charge. The insulator has just enough extra anions to take the electrons of the faces' cut bonds. The insulator was melted and quenched between the faces by the learned potential PET-MAD, with every mass set to 25 u, under restraints that keep the channel whole, its back bonds free of anions, the anions apart and the film unpolarised. Then r²SCAN relaxed it for up to about eight steps at one k-point, with the channel's inner planes held, and lined up the two sides by the potentials at their atoms. The insulator's edges are medians over 6 cells of the glass alone, which PET-MAD quenched and r²SCAN relaxed. They are from PBE0 with 1/ε∞ of exact exchange, in one snapshot of PET-MAD's zero-point and 300 K vibrations. The channel's edges are HSE06's at r²SCAN's lattice, with the valence edge raised as spin–orbit coupling raises r²SCAN's. The code is our DFT code, but for the channel's lattice and spin–orbit shift and the glass's ε∞, which are VASP's.", "check_against_measurements": {"summary": "This method failed its check, against internal photoemission from one group on 12 channels and photoemission from seven groups on silicon. Between channels, a change in the insulator's conduction edge over the channel's valence edge was 0.68 eV off (root mean square), where 0.5 was allowed and predicting no change gives 0.70. A change of insulator was 0.69 eV off for electrons, against 0.64, and 0.87 for holes, against 0.92. Without silica, both were about twice as far off as predicting no change. Against internal photoemission, the conduction edges of insulators other than silica lay 0.5 eV too low on silicon, on average, and 0.5 eV too high on germanium. Barriers for holes were 0.7 eV too high on average, and Al₂O₃'s and HfO₂'s on silicon 0.9 to 2.3 eV too high. Nine of the alloy channels weren't compared, SiGe among them. The channel's gap, which the barrier for electrons subtracts, is unchecked, as are the density, the permittivity and the bonds.", "properties": {}}, "caveats": ["The potential feels no long-range field, and it sets where the ions near the interface end up, and so the interface's dipole. Melting eight pairs again in r²SCAN moved their mean barriers by up to 0.7 eV, and the standard errors leave that out.", "A stack has a gap if r²SCAN gives it over 0.3 eV at its one k-point. The others are averaged in, and the mean is unsound if they are the majority.", "By our own rule, a cell is partly crystallised if its cations' strongest Bragg peak is over half a perfect crystal's. Glassy ones have 0.15 to 0.4 of it, and some lie between.", "The hybrid's gaps of these glasses can miss those of real films by about 2 eV either way. Silica's is 9.9 eV against a measured 8.9 (Afanas'ev and Stesmans, 2000)."], "this_stack": {"electron_barrier_ev": 0.495, "hole_barrier_ev": 3.453, "r2scan_gap_at_one_k_point_ev": 1.213}, "mean_of_all_stacks": {"electron_barrier_ev": 0.481, "hole_barrier_ev": 3.467, "percent_with_a_gap": 90.0}, "partly_crystallised": false, "strongest_bragg_peak_of_the_cations": 0.206, "mean_atom_of_the_channel_faces": {"bonds_to_insulator_anions": 2.0, "bonds_to_insulator_cations": 0.0, "bonds_along_the_face": 0.0, "share_with_under_four_bonds": 0.0}, "largest_force_left_ev_angstrom": 0.213, "quench_ps": 14.4, "structure_from_learned_potential": {"lattice_angstrom": [[10.88, 0.0, 0.0], [0.0, 10.88, 0.0], [0.0, 0.0, 32.338]], "sites_fractional": [["Si", 0.9965, 0.9775, 0.4207], ["Si", 0.281, 0.271, 0.4169], ["Si", 0.02, 0.5158, 0.4254], ["Si", 0.2326, 0.725, 0.4202], ["Si", 0.5231, 0.0149, 0.4197], ["Si", 0.7375, 0.216, 0.4225], ["Si", 0.486, 0.4806, 0.4193], ["Si", 0.7759, 0.7829, 0.4211], ["Si", 0.1251, 0.3758, 0.3806], ["Si", 0.3819, 0.1227, 0.3774], ["Si", 0.1292, 0.8686, 0.3775], ["Si", 0.3764, 0.6206, 0.3778], ["Si", 0.6326, 0.3688, 0.3813], ["Si", 0.8821, 0.1191, 0.3793], ["Si", 0.6301, 0.8762, 0.3773], ["Si", 0.8756, 0.6236, 0.383], ["Si", 0.0008, 0.2508, 0.3378], ["Si", 0.2516, 0.9992, 0.3367], ["Si", 0.9982, 0.746, 0.3371], ["Si", 0.2476, 0.4993, 0.3362], ["Si", 0.5046, 0.2523, 0.3364], ["Si", 0.7538, 0.0018, 0.3356], ["Si", 0.5005, 0.7503, 0.337], ["Si", 0.7517, 0.4998, 0.3389], ["Si", 0.125, 0.125, 0.2944], ["Si", 0.375, 0.375, 0.2944], ["Si", 0.125, 0.625, 0.2944], ["Si", 0.375, 0.875, 0.2944], ["Si", 0.625, 0.125, 0.2944], ["Si", 0.875, 0.375, 0.2944], ["Si", 0.625, 0.625, 0.2944], ["Si", 0.875, 0.875, 0.2944], ["Si", 0.0, 0.0, 0.2523], ["Si", 0.25, 0.25, 0.2523], ["Si", 0.0, 0.5, 0.2523], ["Si", 0.25, 0.75, 0.2523], ["Si", 0.5, 0.0, 0.2523], ["Si", 0.75, 0.25, 0.2523], ["Si", 0.5, 0.5, 0.2523], ["Si", 0.75, 0.75, 0.2523], ["Si", 0.125, 0.375, 0.2103], ["Si", 0.375, 0.125, 0.2103], ["Si", 0.125, 0.875, 0.2103], ["Si", 0.375, 0.625, 0.2103], ["Si", 0.625, 0.375, 0.2103], ["Si", 0.875, 0.125, 0.2103], ["Si", 0.625, 0.875, 0.2103], ["Si", 0.875, 0.625, 0.2103], ["Si", 0.0, 0.25, 0.1682], ["Si", 0.25, 0.0, 0.1682], ["Si", 0.0, 0.75, 0.1682], ["Si", 0.25, 0.5, 0.1682], ["Si", 0.5, 0.25, 0.1682], ["Si", 0.75, 0.0, 0.1682], ["Si", 0.5, 0.75, 0.1682], ["Si", 0.75, 0.5, 0.1682], ["Si", 0.125, 0.125, 0.1262], ["Si", 0.375, 0.375, 0.1262], ["Si", 0.125, 0.625, 0.1262], ["Si", 0.375, 0.875, 0.1262], ["Si", 0.625, 0.125, 0.1262], ["Si", 0.875, 0.375, 0.1262], ["Si", 0.625, 0.625, 0.1262], ["Si", 0.875, 0.875, 0.1262], ["Si", 0.9975, 0.0019, 0.084], ["Si", 0.2514, 0.2477, 0.0844], ["Si", 0.0007, 0.5007, 0.0839], ["Si", 0.2496, 0.7523, 0.0823], ["Si", 0.4943, 0.0038, 0.0828], ["Si", 0.7472, 0.253, 0.0826], ["Si", 0.5033, 0.4997, 0.0827], ["Si", 0.7487, 0.7515, 0.0856], ["Si", 0.1245, 0.3706, 0.0437], ["Si", 0.3717, 0.1284, 0.0379], ["Si", 0.1249, 0.8824, 0.0406], ["Si", 0.3788, 0.6282, 0.0411], ["Si", 0.629, 0.377, 0.0372], ["Si", 0.872, 0.1277, 0.0417], ["Si", 0.6193, 0.8726, 0.0442], ["Si", 0.8791, 0.6336, 0.0436], ["Si", 0.0147, 0.234, 0.9998], ["Si", 0.2203, 0.0253, 0.9958], ["Si", 0.9747, 0.784, 0.0004], ["Si", 0.2649, 0.4833, 0.0043], ["Si", 0.4734, 0.2795, 0.9962], ["Si", 0.7559, 0.9831, 0.0039], ["Si", 0.5265, 0.73, 0.9986], ["Si", 0.7455, 0.5279, 0.9999], ["O", 0.8705, 0.9353, 0.5343], ["Ga", 0.7089, 0.4455, 0.588], ["O", 0.1948, 0.5464, 0.9661], ["La", 0.7834, 0.0041, 0.7315], ["O", 0.4155, 0.7282, 0.783], ["O", 0.6277, 0.1146, 0.4357], ["Ga", 0.8988, 0.5014, 0.5203], ["Ga", 0.5345, 0.3368, 0.8078], ["O", 0.362, 0.1799, 0.7223], ["O", 0.4993, 0.775, 0.9509], ["O", 0.9968, 0.0683, 0.751], ["O", 0.4883, 0.8598, 0.6223], ["O", 0.1818, 0.1382, 0.6318], ["O", 0.53, 0.5528, 0.4597], ["O", 0.3372, 0.1723, 0.8879], ["O", 0.6349, 0.6271, 0.9894], ["Ga", 0.2541, 0.3148, 0.5077], ["O", 0.6561, 0.987, 0.8722], ["Ga", 0.3947, 0.5224, 0.5941], ["Ga", 0.275, 0.9861, 0.819], ["O", 0.7831, 0.4824, 0.733], ["Ga", 0.8083, 0.0416, 0.8455], ["La", 0.3562, 0.0236, 0.6616], ["O", 0.2427, 0.215, 0.4625], ["Ga", 0.5888, 0.6773, 0.9121], ["O", 0.1917, 0.6998, 0.7124], ["O", 0.1588, 0.5382, 0.809], ["O", 0.8268, 0.5166, 0.9569], ["O", 0.2221, 0.8922, 0.7732], ["O", 0.5889, 0.987, 0.7487], ["O", 0.0752, 0.5628, 0.6548], ["O", 0.4171, 0.8508, 0.7023], ["O", 0.9143, 0.5893, 0.7991], ["O", 0.1153, 0.1293, 0.9843], ["O", 0.5889, 0.2573, 0.7608], ["Ga", 0.5692, 0.8931, 0.5733], ["O", 0.8387, 0.2271, 0.725], ["Ga", 0.3133, 0.8156, 0.5793], ["La", 0.0729, 0.1902, 0.6925], ["La", 0.4448, 0.004, 0.9131], ["O", 0.6876, 0.009, 0.9596], ["Ga", 0.7059, 0.3319, 0.7235], ["O", 0.4449, 0.4825, 0.7337], ["Ga", 0.7162, 0.0155, 0.6384], ["O", 0.6483, 0.7703, 0.5452], ["La", 0.7844, 0.1392, 0.5257], ["O", 0.7222, 0.2737, 0.6047], ["O", 0.2104, 0.3852, 0.7053], ["La", 0.832, 0.6783, 0.6772], ["Ga", 0.8777, 0.6562, 0.928], ["O", 0.5058, 0.231, 0.9495], ["O", 0.9153, 0.6712, 0.5192], ["O", 0.4611, 0.9508, 0.4597], ["O", 0.3384, 0.4365, 0.8883], ["O", 0.747, 0.7568, 0.9153], ["Ga", 0.9292, 0.2103, 0.7772], ["O", 0.3655, 0.3494, 0.7976], ["O", 0.8202, 0.5365, 0.6199], ["Ga", 0.7501, 0.5547, 0.7837], ["Ga", 0.6818, 0.4115, 0.875], ["O", 0.7143, 0.7633, 0.4668], ["Ga", 0.4341, 0.3037, 0.903], ["O", 0.5997, 0.5119, 0.9096], ["O", 0.4202, 0.9042, 0.5446], ["O", 0.1418, 0.958, 0.6937], ["Ga", 0.0439, 0.6165, 0.8453], ["O", 0.5571, 0.294, 0.8625], ["O", 0.8012, 0.926, 0.8028], ["Ga", 0.8001, 0.7915, 0.5181], ["Ga", 0.7577, 0.9289, 0.9157], ["O", 0.1723, 0.853, 0.5449], ["Ga", 0.5131, 0.5166, 0.6845], ["Ga", 0.1307, 0.7962, 0.6684], ["La", 0.2596, 0.9947, 0.4932], ["O", 0.9465, 0.2995, 0.9628], ["O", 0.0269, 0.486, 0.56], ["O", 0.0595, 0.3115, 0.7735], ["Ga", 0.8825, 0.2186, 0.616], ["O", 0.1261, 0.6239, 0.436], ["O", 0.645, 0.4687, 0.8173], ["La", 0.0629, 0.517, 0.7495], ["O", 0.9442, 0.1559, 0.568], ["Ga", 0.1974, 0.5069, 0.9125], ["Ga", 0.0782, 0.9209, 0.7459], ["Ga", 0.3181, 0.7777, 0.7416], ["La", 0.5745, 0.8597, 0.8111], ["Ga", 0.9338, 0.3922, 0.9157], ["O", 0.9496, 0.8072, 0.7413], ["O", 0.8043, 0.2443, 0.4654], ["O", 0.8659, 0.886, 0.9905], ["O", 0.8857, 0.8802, 0.4325], ["La", 0.1466, 0.6351, 0.5174], ["O", 0.9399, 0.56, 0.8877], ["O", 0.4279, 0.1984, 0.6199], ["O", 0.3677, 0.3845, 0.9863], ["O", 0.7678, 0.4143, 0.5364], ["O", 0.2798, 0.7701, 0.4662], ["O", 0.0714, 0.0137, 0.4616], ["La", 0.1109, 0.8915, 0.8918], ["O", 0.6712, 0.0223, 0.5839], ["O", 0.3782, 0.5674, 0.6516], ["Ga", 0.9842, 0.4808, 0.6143], ["O", 0.7117, 0.8704, 0.6703], ["O", 0.6081, 0.372, 0.6774], ["La", 0.5003, 0.7363, 0.4896], ["O", 0.2593, 0.1923, 0.545], ["O", 0.5216, 0.7237, 0.8633], ["O", 0.3834, 0.3741, 0.4304], ["O", 0.6145, 0.648, 0.6776], ["O", 0.0046, 0.7453, 0.9519], ["O", 0.8993, 0.9862, 0.8907], ["O", 0.2616, 0.4109, 0.6073], ["O", 0.2325, 0.8568, 0.6266], ["O", 0.5432, 0.4482, 0.5966], ["La", 0.364, 0.6012, 0.8361], ["O", 0.2621, 0.9633, 0.9524], ["La", 0.0204, 0.9535, 0.5885], ["Ga", 0.4843, 0.1134, 0.7563], ["O", 0.0057, 0.7826, 0.8365], ["O", 0.1843, 0.6506, 0.8815], ["Ga", 0.549, 0.8005, 0.6718], ["O", 0.3498, 0.6559, 0.5626], ["O", 0.4208, 0.06, 0.8055], ["O", 0.0959, 0.3787, 0.896], ["O", 0.7216, 0.7184, 0.7764], ["O", 0.8099, 0.1743, 0.8123], ["O", 0.9804, 0.3289, 0.6421], ["Ga", 0.2754, 0.2417, 0.5992], ["Ga", 0.5777, 0.2522, 0.6371], ["O", 0.2731, 0.471, 0.5122], ["O", 0.3171, 0.8975, 0.8656], ["O", 0.9778, 0.8015, 0.6432], ["Ga", 0.2275, 0.4894, 0.6598], ["O", 0.1372, 0.0644, 0.8385], ["O", 0.8779, 0.0724, 0.6471], ["La", 0.1936, 0.2708, 0.843], ["Ga", 0.8828, 0.7748, 0.7955], ["Ga", 0.3514, 0.3457, 0.7388], ["O", 0.6138, 0.1125, 0.6693], ["O", 0.8198, 0.3297, 0.882], ["O", 0.9866, 0.4685, 0.4717]]}, "structure_after_r2scan": {"lattice_angstrom": [[10.88, 0.0, 0.0], [0.0, 10.88, 0.0], [0.0, 0.0, 32.338]], "sites_fractional": [["Si", 0.9956, 0.9771, 0.4203], ["Si", 0.2805, 0.2726, 0.4171], ["Si", 0.0218, 0.5135, 0.4236], ["Si", 0.233, 0.723, 0.4192], ["Si", 0.5231, 0.0151, 0.4193], ["Si", 0.737, 0.214, 0.4218], ["Si", 0.4848, 0.4797, 0.4193], ["Si", 0.777, 0.7824, 0.4206], ["Si", 0.1252, 0.3736, 0.3798], ["Si", 0.3814, 0.1236, 0.3778], ["Si", 0.1294, 0.8684, 0.3777], ["Si", 0.3778, 0.6202, 0.3775], ["Si", 0.6317, 0.3678, 0.3818], ["Si", 0.8812, 0.1183, 0.379], ["Si", 0.63, 0.8756, 0.3774], ["Si", 0.8752, 0.6226, 0.383], ["Si", 0.9997, 0.2494, 0.3372], ["Si", 0.2515, 0.9993, 0.3367], ["Si", 0.9982, 0.7456, 0.3369], ["Si", 0.2478, 0.499, 0.336], ["Si", 0.5043, 0.2524, 0.3363], ["Si", 0.7534, 0.0012, 0.3354], ["Si", 0.5007, 0.7504, 0.3366], ["Si", 0.7506, 0.4988, 0.3387], ["Si", 0.125, 0.125, 0.2944], ["Si", 0.375, 0.375, 0.2944], ["Si", 0.125, 0.625, 0.2944], ["Si", 0.375, 0.875, 0.2944], ["Si", 0.625, 0.125, 0.2944], ["Si", 0.875, 0.375, 0.2944], ["Si", 0.625, 0.625, 0.2944], ["Si", 0.875, 0.875, 0.2944], ["Si", 0.0, 0.0, 0.2523], ["Si", 0.25, 0.25, 0.2523], ["Si", 0.0, 0.5, 0.2523], ["Si", 0.25, 0.75, 0.2523], ["Si", 0.5, 0.0, 0.2523], ["Si", 0.75, 0.25, 0.2523], ["Si", 0.5, 0.5, 0.2523], ["Si", 0.75, 0.75, 0.2523], ["Si", 0.125, 0.375, 0.2103], ["Si", 0.375, 0.125, 0.2103], ["Si", 0.125, 0.875, 0.2103], ["Si", 0.375, 0.625, 0.2103], ["Si", 0.625, 0.375, 0.2103], ["Si", 0.875, 0.125, 0.2103], ["Si", 0.625, 0.875, 0.2103], ["Si", 0.875, 0.625, 0.2103], ["Si", 0.0, 0.25, 0.1682], ["Si", 0.25, 0.0, 0.1682], ["Si", 0.0, 0.75, 0.1682], ["Si", 0.25, 0.5, 0.1682], ["Si", 0.5, 0.25, 0.1682], ["Si", 0.75, 0.0, 0.1682], ["Si", 0.5, 0.75, 0.1682], ["Si", 0.75, 0.5, 0.1682], ["Si", 0.125, 0.125, 0.1262], ["Si", 0.375, 0.375, 0.1262], ["Si", 0.125, 0.625, 0.1262], ["Si", 0.375, 0.875, 0.1262], ["Si", 0.625, 0.125, 0.1262], ["Si", 0.875, 0.375, 0.1262], ["Si", 0.625, 0.625, 0.1262], ["Si", 0.875, 0.875, 0.1262], ["Si", 0.9962, 0.0025, 0.0839], ["Si", 0.2501, 0.2481, 0.0843], ["Si", 0.9988, 0.5014, 0.0843], ["Si", 0.2474, 0.7539, 0.0829], ["Si", 0.4925, 0.0056, 0.0831], ["Si", 0.7451, 0.2548, 0.0826], ["Si", 0.5013, 0.4999, 0.0825], ["Si", 0.7477, 0.7526, 0.0861], ["Si", 0.1203, 0.3702, 0.0443], ["Si", 0.3685, 0.1271, 0.0373], ["Si", 0.1225, 0.8813, 0.04], ["Si", 0.3727, 0.6277, 0.0418], ["Si", 0.6231, 0.3753, 0.0358], ["Si", 0.8696, 0.1292, 0.042], ["Si", 0.6186, 0.8752, 0.0453], ["Si", 0.8743, 0.6322, 0.0439], ["Si", 0.0101, 0.2362, 0.0002], ["Si", 0.2149, 0.0271, 0.9953], ["Si", 0.9686, 0.7829, 0.0014], ["Si", 0.2585, 0.4825, 0.0049], ["Si", 0.465, 0.2777, 0.9943], ["Si", 0.7542, 0.9851, 0.0044], ["Si", 0.5199, 0.7341, 0.002], ["Si", 0.735, 0.5322, 0.0008], ["O", 0.87, 0.9243, 0.536], ["Ga", 0.6997, 0.4337, 0.5838], ["O", 0.1838, 0.5424, 0.967], ["La", 0.7827, 0.9978, 0.7242], ["O", 0.411, 0.7227, 0.7881], ["O", 0.6277, 0.1134, 0.4366], ["Ga", 0.8985, 0.4909, 0.5179], ["Ga", 0.5135, 0.3599, 0.8052], ["O", 0.36, 0.172, 0.7212], ["O", 0.4862, 0.789, 0.9559], ["O", 0.9925, 0.0683, 0.7452], ["O", 0.4852, 0.8552, 0.6207], ["O", 0.1801, 0.1235, 0.6314], ["O", 0.5291, 0.5503, 0.4602], ["O", 0.3217, 0.168, 0.8832], ["O", 0.6257, 0.6317, 0.9879], ["Ga", 0.2611, 0.3055, 0.5095], ["O", 0.6644, 0.0043, 0.869], ["Ga", 0.3765, 0.4988, 0.5805], ["Ga", 0.2627, 0.9822, 0.8171], ["O", 0.7697, 0.4843, 0.7302], ["Ga", 0.8193, 0.0534, 0.8441], ["La", 0.3589, 0.012, 0.6629], ["O", 0.2398, 0.2166, 0.4628], ["Ga", 0.5819, 0.7094, 0.9151], ["O", 0.1972, 0.691, 0.7113], ["O", 0.1536, 0.5437, 0.8134], ["O", 0.8113, 0.5216, 0.9566], ["O", 0.2186, 0.8816, 0.772], ["O", 0.5936, 1.0, 0.749], ["O", 0.0715, 0.5542, 0.6506], ["O", 0.4259, 0.8353, 0.7035], ["O", 0.9131, 0.5863, 0.7959], ["O", 0.1108, 0.1323, 0.9839], ["O", 0.5778, 0.2644, 0.7626], ["Ga", 0.5621, 0.8868, 0.5708], ["O", 0.8189, 0.2207, 0.7278], ["Ga", 0.3072, 0.8096, 0.5776], ["La", 0.0817, 0.1937, 0.6913], ["La", 0.4311, 0.9968, 0.9079], ["O", 0.6868, 0.0167, 0.9603], ["Ga", 0.6924, 0.3329, 0.7235], ["O", 0.4442, 0.476, 0.7252], ["Ga", 0.7096, 0.9985, 0.6338], ["O", 0.6451, 0.7637, 0.5443], ["La", 0.7898, 0.1323, 0.5234], ["O", 0.7163, 0.2635, 0.6019], ["O", 0.2098, 0.382, 0.7008], ["La", 0.8305, 0.6604, 0.6713], ["Ga", 0.8651, 0.6603, 0.9279], ["O", 0.4873, 0.2306, 0.9467], ["O", 0.9143, 0.6616, 0.5187], ["O", 0.4589, 0.95, 0.4591], ["O", 0.3133, 0.4371, 0.888], ["O", 0.7421, 0.7729, 0.9169], ["Ga", 0.9296, 0.2078, 0.7738], ["O", 0.3482, 0.3456, 0.7917], ["O", 0.8174, 0.5215, 0.6152], ["Ga", 0.7491, 0.5583, 0.7811], ["Ga", 0.6539, 0.4343, 0.8738], ["O", 0.715, 0.76, 0.4664], ["Ga", 0.4102, 0.3018, 0.9007], ["O", 0.5598, 0.5546, 0.897], ["O", 0.4135, 0.8991, 0.543], ["O", 0.1477, 0.9511, 0.6931], ["Ga", 0.025, 0.6139, 0.8457], ["O", 0.5299, 0.3187, 0.86], ["O", 0.8071, 0.9438, 0.7994], ["Ga", 0.7993, 0.7828, 0.5179], ["Ga", 0.7545, 0.9466, 0.9146], ["O", 0.1646, 0.8455, 0.5438], ["Ga", 0.5064, 0.5028, 0.6739], ["Ga", 0.1327, 0.7904, 0.6682], ["La", 0.2565, 0.9904, 0.4917], ["O", 0.9414, 0.3045, 0.9635], ["O", 0.0283, 0.4745, 0.557], ["O", 0.0589, 0.3111, 0.7648], ["Ga", 0.8743, 0.2084, 0.6157], ["O", 0.1288, 0.6198, 0.4355], ["O", 0.6383, 0.4784, 0.8145], ["La", 0.0775, 0.5226, 0.7511], ["O", 0.9444, 0.1501, 0.5683], ["Ga", 0.1731, 0.4996, 0.9137], ["Ga", 0.0778, 0.9215, 0.7444], ["Ga", 0.3228, 0.7664, 0.743], ["La", 0.5814, 0.8696, 0.809], ["Ga", 0.9066, 0.393, 0.9164], ["O", 0.9502, 0.8073, 0.7404], ["O", 0.8061, 0.2423, 0.4646], ["O", 0.8647, 0.8889, 0.9913], ["O", 0.885, 0.8804, 0.4332], ["La", 0.145, 0.6309, 0.5159], ["O", 0.9079, 0.5635, 0.8849], ["O", 0.4244, 0.1843, 0.619], ["O", 0.3617, 0.386, 0.9864], ["O", 0.7675, 0.4033, 0.5334], ["O", 0.2782, 0.7666, 0.4658], ["O", 0.0673, 0.0159, 0.4618], ["La", 0.0927, 0.8853, 0.8956], ["O", 0.6638, 0.0168, 0.5799], ["O", 0.373, 0.558, 0.6423], ["Ga", 0.9832, 0.4659, 0.611], ["O", 0.7093, 0.8546, 0.6662], ["O", 0.6037, 0.357, 0.674], ["La", 0.4994, 0.7349, 0.4877], ["O", 0.2595, 0.1753, 0.5441], ["O", 0.5067, 0.7933, 0.8724], ["O", 0.3788, 0.3776, 0.4327], ["O", 0.613, 0.6317, 0.6698], ["O", 0.9953, 0.7418, 0.9527], ["O", 0.9016, 0.9923, 0.8912], ["O", 0.2502, 0.3919, 0.6054], ["O", 0.2319, 0.8501, 0.6257], ["O", 0.534, 0.4411, 0.5911], ["La", 0.3484, 0.6474, 0.8511], ["O", 0.2542, 0.9673, 0.9509], ["La", 0.0203, 0.9478, 0.5893], ["Ga", 0.4798, 0.1173, 0.7588], ["O", 0.9921, 0.7824, 0.8373], ["O", 0.155, 0.6524, 0.887], ["Ga", 0.5463, 0.7834, 0.668], ["O", 0.3403, 0.6546, 0.5585], ["O", 0.4176, 0.0412, 0.8054], ["O", 0.0656, 0.3829, 0.8936], ["O", 0.7224, 0.7252, 0.7783], ["O", 0.8684, 0.1994, 0.8243], ["O", 0.9737, 0.3184, 0.6412], ["Ga", 0.2716, 0.2251, 0.5984], ["Ga", 0.5761, 0.2339, 0.6352], ["O", 0.2979, 0.4556, 0.5247], ["O", 0.2831, 0.8842, 0.8636], ["O", 0.9788, 0.7953, 0.6437], ["Ga", 0.226, 0.4849, 0.6551], ["O", 0.1293, 0.0738, 0.8294], ["O", 0.8674, 0.0613, 0.6457], ["La", 0.1726, 0.2761, 0.8396], ["Ga", 0.8815, 0.784, 0.7939], ["Ga", 0.3494, 0.3422, 0.7337], ["O", 0.6092, 0.0931, 0.6662], ["O", 0.7709, 0.3379, 0.8923], ["O", 0.9936, 0.4647, 0.4705]]}, "definitions": "The barrier for holes is the channel's valence edge less the insulator's, and that for electrons is the insulator's conduction edge less the channel's. By our own rule, the glass's valence edge passes over one filled level for every 20 anions, which in oxides usually puts it 0.2 to 0.7 eV under the highest, and with nitrogen can put it further. Its conduction edge passes over up to as many empty levels that are spread over fewer than ten atoms.", "run_times": ["r²SCAN and HSE06 on the channel's crystal in our DFT code (8 atoms): 26 s on 16 vCPUs (Intel Xeon).", "melt, quench and vibrations of the glass with PET-MAD, 6 runs (110 atoms): 2,266 to 2,457 s each on 4 vCPUs (AMD EPYC).", "r²SCAN relaxation of the glass in our DFT code, 6 runs (110 atoms): 172 to 294 s each on 16 vCPUs (AMD EPYC, Intel Xeon).", "levels of the glass in our DFT code, once with HSE06 and twice with dielectric-dependent PBE0, 6 runs (110 atoms): 344 to 837 s each on 16 vCPUs (AMD EPYC, Intel Xeon).", "melt and quench of the insulator on the channel with PET-MAD, 10 runs (229 atoms): 842 to 1,359 s each on 16 vCPUs (AMD EPYC).", "r²SCAN relaxation of the stack in our DFT code, 10 runs (229 atoms): 112 to 418 s each on 16 vCPUs (AMD EPYC, Intel Xeon)."]}